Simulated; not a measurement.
{"formula": "NiNpMoO6", "space_group": "P-31c", "property": "electric field gradients and quadrupole couplings", "method": {"name": "r²SCAN+U (U = 2.4 eV on Ni, 1 eV on Np and 2.7 eV on Mo)", "program": "our DFT code", "known_error": "In our tests on 74 crystals, none a known magnet or with a U, 83 quadrupole couplings lay typically 10% from the measured ones, but small ones can be far off, and in four salts with nearly degenerate d orbitals Fe's Mössbauer splittings were mostly 1.6 to 3 times too large."}, "notes": ["The gradients are for atoms at rest. Vzz is the tensor's principal value of largest size. A coupling is the size of eQVzz/h, for the isotope's tabulated quadrupole moment Q (Stone, IAEA, INDC(NDS)-0833, 2021).", "Spin–orbit coupling is left out, which can move the gradients at and beside Np. In our tests it moved some heavy elements' by next to nothing, and Bi's in Bi₂Se₃ by over half.", "The gradient at Ni is less sure than the known error says. In our repeats of gradients over 0.3 × 10²¹ V/m² that passed our other checks, our DFT code's and VASP's sizes differed by over a quarter at 17 of 48 sites of Ni and 12 of 44 of Ir, against 4% of all others.", "The gradients are those of the magnetic state, whose order, uneven filling of the orbitals or slight distortion can give a site a gradient or an asymmetry that the structure's symmetry forbids. Where it makes a site's atoms differ, the largest is given. An NQR line leaves out the hyperfine field of that order, which would split it.", "The remaining notes are on the crystal's structure and ground state.", "The ground state's moments on neptunium are the spins alone, without the orbital moments that spin–orbit coupling brings. The real moments on neptunium, and their order, may be quite different, or they may vanish.", "The gap in r²SCAN+U may be too narrow, but a U on Mo or W can also open a gap in a crystal that is really a metal.", "r²SCAN+U can choose the wrong magnetic order, or give one to a crystal that really has none."], "caution": "The crystal's structure or ground state is in some doubt; see the notes after the results.", "structure": {"cell": {"a": 5.143, "c": 9.135}, "sites": [["Ni", "2c", "1/3", "2/3", 0.25], ["Np", "2d", "2/3", "1/3", 0.25], ["Mo", "2b", 0, 0, 0], ["O", "12i", -0.0037, 0.3218, 0.627]], "relaxed_in": "r²SCAN+U (U = 2.4 eV on Ni, 1 eV on Np and 2.7 eV on Mo)", "starting_structure": "a calculated one from the Alexandria database"}, "values": {"sites": {"Ni": {"Vzz_1e21_V_per_m2": -1.19, "asymmetry": 0.0, "isotope": "61Ni", "quadrupole_coupling_size_MHz": 4.65, "highest_NQR_line_MHz": 2.33}, "Np": {"Vzz_1e21_V_per_m2": null}, "Mo": {"Vzz_1e21_V_per_m2": 14.9, "asymmetry": 0.0, "isotope": "95Mo", "quadrupole_coupling_size_MHz": 7.9, "highest_NQR_line_MHz": 2.37}, "O": {"Vzz_1e21_V_per_m2": -4.47, "asymmetry": 0.62, "Vzz_axis": "at 83° to its shortest bond (to Mo)", "isotope": "17O", "quadrupole_coupling_size_MHz": 2.77, "highest_NQR_line_MHz": 0.78}}}, "ground_state": {"method": "r²SCAN+U", "program": "our DFT code", "energy_above_hull_meV_per_atom": 190, "magnetic_order": "ferrimagnetic"}, "notes_on_the_results": {"notes": ["In 10²¹ V/m², Vzz comes out as +16.3 (asymmetry 0.00) at Np. That isn't given as a value, since the f shell may be partly filled, and this calculation can't be relied on for which of its orbitals are filled.", "By Löwdin's projections, O's p orbital along the axis of Vzz holds 1.68 electrons, and the two across it 1.58 each on average. These counts move charge from anions to cations, so they compare only between sites with like neighbours, and to about 0.03 electron. In our tests an imbalance of under 0.2 electron followed the gradient poorly.", "The remaining notes are on the crystal's structure and ground state.", "The electrons with a U may settle in several states, and this is the lowest that a search found in this cell."]}, "run_times": {"this_property": ["Our DFT code, r²SCAN+U single point with electric field gradients (18 atoms, 196 k-points, spin-polarised): 22 s on 16 vCPUs (Intel Xeon).", "Our DFT code, r²SCAN+U single point (18 atoms, 196 k-points, spin-polarised): 25 s on 16 vCPUs (Intel Xeon).", "Together these used 13 vCPU-minutes."]}}